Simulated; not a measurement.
{"formula": "Zn2Ti3O8", "space_group": "C2/m", "property": "vacancy", "of": {"defect": "O vacancy", "site": ["O", "4i", 0.3898, 0, 0.2744], "charge": 0}, "method": {"name": "r²SCAN supercell, relaxed in a fixed cell", "program": "dft", "known_error": "In 25 pure metals the vacancy's energy was 0.3 eV from the measured one on average and up to 1.1 eV off, and O's in twelve oxides 0.8 eV and up to 1.9; no alloy or metallic compound was checked, and of magnetic compounds only two oxides, whose O vacancies were 0.3 and 0.9 eV too high."}, "notes": ["It is in a supercell of 78 atoms that repeats every 10.1 Å.", "In the compound the chemical potential of O is at most its element's, and wherever it is lower, the vacancy costs less by as much.", "This functional tends to spread electrons that may really be localised, with a distortion and a deep level, and no starting structure was made to localise a single one.", "Only the neutral defect was calculated, though in a crystal with a gap a charged one may cost less.", "An element's sites are numbered in the order in which the structure lists them.", "The remaining notes are on the crystal's structure and ground state.", "The gap in r²SCAN is typically 20 to 30% too narrow, by our tests."], "caution": "Some of these results are doubtful; see the notes after them.", "structure": {"cell": {"a": 10.193, "b": 5.997, "c": 5.074, "beta": 111.5}, "sites": [["Zn", "4i", 0.3157, 0, 0.846], ["Ti", "2a", 0, 0, 0], ["Ti", "4h", 0, 0.2661, 0.5], ["O", "4i", 0.1112, 0, 0.7495], ["O", "4i", 0.3898, 0, 0.2744], ["O", "8j", 0.1062, 0.2319, 0.2573]], "relaxed_in": "r²SCAN", "starting_structure": "a calculated one from the Alexandria database"}, "values": {"formation_energy_with_its_atom_put_in_its_element_eV": 5.21, "the_same_with_no_atom_moved_eV": 6.06, "element_as": "O₂ molecules", "change_of_net_moment_muB": null}, "ground_state": {"method": "r²SCAN", "program": "dft", "energy_above_hull_meV_per_atom": 47, "magnetic_order": "none"}, "notes_on_the_results": {"notes": ["Of the sites that DFT relaxed, the cheapest is O2.", "Relaxing moves the nearest atoms: 2 Ti by 0.33 Å outwards; 1 Zn by 1.36 Å outwards. The distances that shorten by 0.4 Å or more, to under 3.6 Å, are 1 Ti–Zn from 4.32 to 3.18 Å, 2 O–Zn from 3.28 to 2.13 Å, 1 O–Zn from 3.25 to 2.25 Å, 2 Zn–Zn from 4.43 to 3.52 Å and 1 O–Zn from 4.29 to 3.57 Å.", "It has no moment. A state with 2.0 μB lies 0.11 eV lower in this cell. It was set aside, since it lies higher once each has its estimated correction for band filling. That estimate is rough for such a vacancy, so its moment is unsure. The crystal's gap in r²SCAN is 2.72 eV, and the vacancy leaves 2.0 electrons in the conduction band or near it. Electrons or holes crowd the band of so small a cell, and an estimate of that, 0.20 eV, has been taken off the energy. Even so, the vacancy's energy can lie 0.5 eV from a lone one's.", "A learned potential (PET-OMat) gave DFT its first guesses, and found no other low minimum by pushing the atoms around this vacancy. Also relaxed: O3 from the undistorted crystal, 0.06 eV higher, but 0.15 eV lower without our estimates for crowded bands (its largest move is Zn's 0.52 Å and its highest filled level lies about 1.9 eV above the valence band); O3 from its first guess, 0.08 eV higher, but 0.12 eV lower without our estimates for crowded bands (its largest move is Zn's 0.63 Å, its shortest new contact is O–Zn at 2.99 Å and its highest filled level lies about 2.7 eV above the valence band); O2 from the undistorted crystal, 0.43 eV higher (its largest move is Zn's 0.61 Å, its shortest new contact is Ti–Zn at 3.03 Å and its highest filled level lies about 1.7 eV above the valence band). A further site was relaxed only with that potential, which puts O1 higher, though it can misrank them.", "The remaining notes are on the crystal's structure and ground state.", "The crystal lies 47 meV per atom above another structure of this formula, one from the Materials Project in space group P4_332."]}, "run_times": {"this_property": ["The learned potential PET-OMat, relaxations of a supercell with a vacancy (77 atoms, 3 defect positions): 45 s on 16 vCPUs (Intel Xeon).", "r²SCAN relaxation in a fixed cell, 7 runs (8 k-points): from 11 s (77 atoms, 6 steps) to 93 s (77 atoms, 8 steps) on 16 vCPUs, summing to 6.3 min.", "r²SCAN single point, 16 runs (77 atoms): from 14 s to 2.3 min (both of those: 8 k-points, spin-polarised) on 16 vCPUs, summing to 15 min.", "r²SCAN single point, 2 runs (13 atoms): 8 s (48 k-points) and 16 s (162 k-points) on 4 vCPUs (Intel Xeon).", "Together these used 5.9 vCPU-hours.", "Its runs, timed or not, include those on the perfect crystal, but not any shared ones behind its element's energy."]}}